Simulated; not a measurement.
{"formula": "CaLaAgTe3", "space_group": "P2_1/m", "property": "point defect", "of": {"defect": "Sr on Ag's site"}, "method": {"name": "r²SCAN+rVV10 supercell at one k-point, searched from several starting structures in PBEsol, corrected for its size, and set against HSE06's band edges", "program": "VASP 6.6.1, with our DFT code for the band edges and the permittivity, and pydefect 0.10.1 for the correction"}, "notes": ["Charges from +1 to −1 were calculated, in a supercell of 48 atoms whose images lie 11.7 Å apart. There, at one mean-value k-point, away from Γ, VASP relaxed ten defect structures with PBEsol, and then, with r²SCAN+rVV10, the best at each charge that the defect held. A relaxation stops, often at its first step in the second functional, once it is predicted to gain under 4 meV more in the first or 8 meV in the second, and that gain is counted. One that runs out of steps may have up to 50 meV left. The size correction (after Kumagai and Oba) uses a static permittivity of 12.6 to 17.5 by axis.", "Only the nearest neighbours are listed, so longer bonds may be left out.", "The remaining notes are on the crystal's structure and ground state.", "r²SCAN+rVV10 puts Cu's and Ag's filled d levels too high, so such a compound's gap is typically 0.6 to 1.1 eV too narrow, and can close.", "With spin–orbit coupling a gap in r²SCAN+rVV10 is usually too narrow, so it needn't be nearer the real one than the gap without."], "structure": {"cell": {"a": 8.944, "b": 4.37, "c": 9.805, "beta": 102.97}, "sites": [["Ag", "2e", 0.0803, 0.25, 0.0794], ["Ca", "2e", 0.6685, 0.25, 0.6651], ["La", "2e", 0.1865, 0.25, 0.7419], ["Te", "2e", 0.0867, 0.25, 0.3697], ["Te", "2e", 0.5815, 0.25, 0.3374], ["Te", "2e", 0.7459, 0.25, 0.9963]], "relaxed_in": "r²SCAN+rVV10", "starting_structure": "a calculated one from the Alexandria database"}, "values": {"host_band_gap_eV": 1.25, "stable_charges": [1, 0], "transition_levels": [{"charges": "+1/0", "above_valence_band_eV": 1.23, "below_conduction_band_eV": 0.02, "kind": "shallow donor"}], "formation_energy_with_fermi_level_at_valence_band_top_eV": {"+1": 1.95, "0": 3.17}, "formation_energy_with_fermi_level_in_mid_gap_eV": 2.57, "growth_for_these_energies": {"favours_the_defect": "most", "chemical_potentials_from_elements_at_0_K_eV": {"Sr": -3.73, "Ag": 0.0}, "in_equilibrium_with": ["the phases into which the crystal would decompose, in its place", "elemental Ag", "solid LaTe₂ from the Materials Project", "solid La₆Te₁₁ from our own calculations", "solid SrTe from the Materials Project"]}}, "ground_state": {"method": "r²SCAN+rVV10", "program": "our DFT code", "energy_above_hull_meV_per_atom": 21, "magnetic_order": "none"}, "notes_on_the_results": {"notes": ["Aligned by the mean electrostatic potential, HSE06's valence-band top lies 0.23 eV below r²SCAN+rVV10's, and its conduction-band bottom 0.07 eV above r²SCAN+rVV10's, whose gap is 0.95 eV with the supercell's settings. These values leave out spin–orbit coupling, which narrows the ground state's gap by 0.20 eV. Unless it is said below, a deep level stays put while those edges move, so its depth changes by that edge's shift.", "The level (+1/0) is shallow: no deeper state of its electron was found by a search that began in PBEsol, and a hydrogen-like model with a calculated band mass of 0.41 free-electron masses binds it by roughly 0.025 eV.", "At a charge of +1, it has 4 Te at 3.00 to 3.23 Å, 2 Ag at 3.29 Å and 2 Ca at 3.58 Å, where Ag had 4 Te at 2.83 to 2.92 Å, 2 Ag at 2.87 Å and 2 Ca at 3.68 Å, and lies 0.6 Å off the site.", "These energies put the crystal 21 meV per atom above its competing phases of other formulas, which is within the functional's error, so it is taken as level with them, which narrows the chemical potentials' range or fixes them.", "Much of the conduction-band bottom lies on La, whose 4f levels r²SCAN+rVV10 misplaces, so the defect's levels are less sure than usual. At a charge of −1 the extra electrons spread widely from each of the search's usual starting structures that settled in PBEsol, whose conduction band lies too low. So four distorted starting structures were relaxed again at a k-point where that band lies 0.46 eV higher. The lowest structure that kept those electrons localised gave no such state back at the usual k-point, with its atoms held. A DX centre isn't ruled out."], "on_the_method": {"known_error": "Twenty donors' levels were 0.15 eV from measured ones on average, but the seven deeper than 0.1 eV were 0.4 off and the worst 1.4; formation energies were 0.5 eV off for Schottky and Frenkel pairs, nearly all in halides, and a like calculation of neutral oxygen vacancies was 0.8 eV off."}}, "run_times": {"this_property": ["Our DFT code, r²SCAN single point, 2 runs (12 atoms): 14 s (24 k-points) and 23 s (100 k-points) on 4 vCPUs (AMD EPYC).", "Our DFT code, r²SCAN single point with band energies, 2 runs (12 atoms, 72 k-points): 11 s (bands at 33 k-points) and 19 s (bands at 124 k-points) on 16 vCPUs (AMD EPYC).", "Our DFT code, r²SCAN single point with band energies, 2 runs (12 atoms): 15 s (48 k-points, bands at 4 k-points) and 20 s (72 k-points, bands at 22 k-points) on 4 vCPUs.", "Our DFT code, HSE06 single point with band energies (12 atoms, 48 k-points, bands at 3 k-points): 2.3 min on 32 vCPUs (Intel Xeon).", "Our DFT code, HSE06 single point (12 atoms, 48 k-points): 97 s on 32 vCPUs (Intel Xeon).", "Our DFT code, r²SCAN DFPT Γ-point phonons, permittivity and Born charges with their ground state (12 atoms, 72 k-points, further k-points of its own for the field's response): 1.9 min on 16 vCPUs (AMD EPYC).", "pydefect, finite-size charge corrections, 10 runs: 2 to 3 s each on 4 vCPUs (AMD EPYC), summing to 21 s.", "Its runs, timed or not, include those on the perfect crystal, and any on an element, but not those behind its hull of competing phases."]}}